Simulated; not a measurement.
{"formula": "LuAg2", "space_group": "I4/mmm", "property": "plasma frequency and Fermi velocity", "method": {"name": "r²SCAN", "program": "The DFT code and BoltzTraP2 26.3.1", "known_error": "In our tests on 28 metals, its plasma frequencies missed the measured ones by 13% in the median and were mostly too high, most of all in the magnets Fe and FeSn, at 1.7 and 2.6 times the measured."}, "notes": ["BoltzTraP2 interpolated the bands from 330 irreducible k-points. The sums over the Fermi surface are at 300 K, without spin–orbit coupling. The plasma frequency is Drude's, unscreened. All electrons are taken to have one mean free path λ, which isn't calculated. Correlations that make electrons heavier are left out."], "structure": {"cell": {"a": 3.634, "c": 9.112}, "sites": [["Lu", "2a", 0, 0, 0], ["Ag", "4e", 0, 0, 0.3307]], "relaxed_in": "r²SCAN", "starting_structure": "a calculated one from the Materials Project"}, "values": {"plasma_frequency_eV": 5.02, "rms_fermi_velocity_1e5_m_per_s": 7.76, "resistivity_times_mean_free_path_1e-16_ohm_m2": 16.4, "lowest_plasma_frequency_eV": 4.81, "highest_plasma_frequency_eV": 5.12, "resistivity_times_mean_free_path_along_best_axis_1e-16_ohm_m2": 16.0, "resistivity_times_mean_free_path_along_worst_axis_1e-16_ohm_m2": 17.2}, "ground_state": {"method": "r²SCAN", "program": "dft", "energy_above_hull_meV_per_atom": 0, "magnetic_order": "none"}, "notes_on_the_results": {"notes": ["The plasma frequency is 5.12 eV in the ab plane and 4.81 along c, with a root mean square of 5.02. On their own k-mesh, these sums have 0.32 states per eV and atom at the Fermi level.", "The resistivity times λ is 16.0 × 10⁻¹⁶ Ω m² in the ab plane and 17.2 along c, with a harmonic mean of 16.4."]}, "run_times": {"this_property": ["r²SCAN single point with band energies, 3 runs (3 atoms, 864 k-points): from 8 s (bands at 117 k-points) to 13 s (bands at 330 k-points) on 4 vCPUs (AMD EPYC), summing to 30 s.", "BoltzTraP2, band interpolation and Boltzmann transport, 2 runs (3 atoms, 2 bands): 8 s (117 irreducible k-points) and 8 s (330 irreducible k-points) on 4 vCPUs (AMD EPYC).", "Together these used 3.1 vCPU-minutes."]}}